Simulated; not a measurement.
{"formula": "ZnSe2", "space_group": "Pa-3", "property": "lattice thermal conductivity", "of": {"temperature_K": 600}, "method": {"name": "the phonons' Boltzmann equation with three-phonon, four-phonon and isotope scattering, and wave-like tunnelling between branches, on forces from r²SCAN", "program": "The DFT code, phono3py 4.13 and FourPhonon 1.3, with our own scripts for the force constants", "known_error": "In our tests near 300 K, some in PBEsol, crystals that were too anharmonic for this method or had imaginary modes came out at 0.3 to 4 times the measured value."}, "notes": ["Wavevectors q are in the reciprocal axes of the conventional cell.", "The remaining notes are on the crystal's structure and ground state.", "The gap in r²SCAN is typically 20 to 30% too narrow, by our tests."], "caution": "Some of these results are doubtful; see the notes after them.", "structure": {"cell": {"a": 6.307}, "sites": [["Zn", "4a", 0, 0, 0], ["Se", "8c", 0.3917, 0.3917, 0.3917]], "relaxed_in": "r²SCAN", "starting_structure": "a calculated one from the Materials Project"}, "values": {"conductivity_W_per_m_K": null}, "ground_state": {"method": "r²SCAN", "program": "dft", "energy_above_hull_meV_per_atom": 135, "magnetic_order": "none"}, "notes_on_the_results": {"notes": ["The conductivity isn't settled, since at 600 K the calculated widths of its phonons are on average 13.8% of their frequencies, and we trust this perturbation theory only up to 8%. Without four-phonon scattering, whose calculated rates are unsure once they are so high, the mean width would be 8.8%. The fitted force constants give no imaginary phonon.", "The solution itself came to 0.81 W/(m K), as a mean over directions. That and the figures below may be far off, and count as no values. In our tests, crystals that were too anharmonic mostly came out at 0.4 to 0.9 times their measured conductivities, but CuI at 4 times. The force constants were fitted to the forces in 62 randomly displaced supercells, with Born charges found by perturbation theory with r²SCAN.", "The heat capacity is 1.96 MJ/(m³ K). In displacements as large as classical thermal motion's, the cubic forces are 27% of the harmonic ones. The strongest bonds set that figure, which says little of a loosely held atom. Over all the modes, most of which carry little heat, the phonons' widths are on average 13.8% of their frequencies, and would be 8.8% without four-phonon scattering. Four-phonon collisions make 21% of the scattering of those that carry the heat.", "Half of the heat is carried by phonons below 35 cm⁻¹, and nine tenths below 119, in a spectrum that reaches 273 and whose widest gap runs from 182 to 271. Half is carried by free paths of over 5.8 nm, in modes that hold 0.38% of the heat capacity. Half is carried by phonons that are faster than 2.3 km/s, and half by those that live longer than 3.2 ps. These medians follow whichever modes still carry the heat, so more scattering can raise them.", "By frequency, in steps of 20 cm⁻¹ from zero, the shares of the heat are 20, 32, 17, 7, 6, 8 and 6%, with 4% above 140. By branch, counted from the lowest at each wavevector, the first 6 carry 18, 35, 16, 1, 2 and 2%, and the other 30 together 27%.", "These are the 8 modes with the largest shares of the heat on this mesh of 729 wavevectors, each with its number of equivalent wavevectors, its frequency, speed and lifetime, and their joint share: branch 2 at q = (1/9, 0, 0), ×6, 16 cm⁻¹, 2.6 km/s, 33 ps, 11.2%; branch 2 at q = (1/9, 1/9, 0), ×12, 22 cm⁻¹, 2.5 km/s, 16 ps, 8.9%; branch 1 at q = (1/9, 0, 0), ×6, 16 cm⁻¹, 2.6 km/s, 24 ps, 8.1%; branch 3 at q = (1/9, 1/9, 0), ×12, 36 cm⁻¹, 4.2 km/s, 4.5 ps, 6.7%; branch 3 at q = (1/9, 1/9, 1/9), ×8, 45 cm⁻¹, 4.3 km/s, 4.3 ps, 4.0%; branch 3 at q = (1/9, 0, 0), ×6, 23 cm⁻¹, 3.9 km/s, 4.0 ps, 3.1%; branch 2 at q = (2/9, 1/9, 0), ×12, 33 cm⁻¹, 2.3 km/s, 6.2 ps, 2.1%; branch 2 at q = (2/9, 0, 1/9), ×12, 33 cm⁻¹, 2.3 km/s, 5.6 ps, 1.9%. The modes nearest Γ also stand for the longer waves that the mesh misses, so their shares, and those of the lowest frequencies, depend on the mesh. The four-phonon rates are sampled at random, so the lifetime and share of a mode that is scattered mostly that way can be far off.", "It would be 18% higher without four-phonon scattering, the same with one isotope of each element, and 1% higher by relaxation times. Tunnelling between modes gives 38% of it, or 0.31 W/(m K), which is left out of the shares of the heat above. Our own correction for the longest sound waves, which phono3py's mesh samples poorly, gives 10% of the conductivity. In grains of 100 nm, whose walls scatter every phonon, it is 0.72 W/(m K), or 89% as much. Of the heat in those grains, tunnelling aside, half is carried below 45 cm⁻¹ and nine tenths below 122, and the lowest three branches carry 62%. Tunnelling isn't calculated again for the mean values without four-phonon scattering, with one isotope of each element and in grains, but is held at 0.31 W/(m K).", "By the fitted force constants, the lowest optical mode at Γ is 59 cm⁻¹, with 84% of its kinetic energy on Zn and 16% on Se; and the lowest mode of the waves that double the cell, at X, is 54 cm⁻¹, moving the atoms mostly across the wavevector, with 58% of its kinetic energy on Zn and 42% on Se.", "At 600 K its phonons are strongly damped. Heat then also shifts their frequencies, which is left out, and can change the value by a third or more.", "A separate calculation of its harmonic spectrum, by frozen waves, found no imaginary mode at its own wavevectors."]}, "run_times": {"this_property": ["Drawing of randomly displaced supercells: 1 s on 4 vCPUs (AMD EPYC).", "r²SCAN single point, 39 runs: from 11 s (36 atoms, 12 k-points) to 52 s (60 atoms, 9 k-points) on 16 vCPUs, summing to 15 min.", "r²SCAN single point, 27 runs: from 22 s (36 atoms, 2×2×2 k-mesh) to 2.6 min (48 atoms, 2×2×2 k-mesh) on 4 vCPUs, summing to 22 min.", "r²SCAN DFPT permittivity and Born charges with their ground state (12 atoms, 5×5×5 k-mesh, further k-points of its own for the field's response): 20 s on 16 vCPUs (AMD EPYC).", "phono3py and FourPhonon, phonon Boltzmann transport with three-phonon scattering and randomly sampled four-phonon processes, after a fit of force constants to given forces (12 atoms, 729 three-phonon q-points): 1.8 min on 16 vCPUs (Intel Xeon).", "Together these used 6.0 vCPU-hours."]}}